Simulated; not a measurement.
{"material": "amorphous SiO₂/largely crystalline HfO₂ with an oxide layer of 50% Ca and 50% La, at 3.6×10¹⁴ cations/cm²", "family": "thinner and thicker dipole layers between amorphous silica and largely crystalline hafnia", "design": {"dopant": "Ca", "codopant": "La", "share": 50, "cations": 4}, "added_cations_1e14_per_cm2": {"Ca": 1.81, "La": 1.81}, "method": "Learned potentials made this structure. NEP89 quenched the two films, and PET-MAD relaxed them, and then, with every mass set to 25 u, melted the middle of the stack at 5000 K, held it at 3200 K for 4.5 ps, cooled it to 1400 K in 9 ps and then to 100 K, and relaxed it. r²SCAN at 500 eV (PAW, Γ point, dipole correction) then relaxed it for up to 12 steps, towards 0.12 eV/Å. Atoms tagged 0 stayed where the potentials put them, and those tagged 2 moved as one body. The undoped stacks' and crystalline oxides' values were calculated beforehand in the DFT code, with the same PAW files. A threshold shift is the vacuum step of a blank, which is the same stack with a layer of HfO₂, less this stack's. The blank's layer has as many cations as this one. What HSE06 adds to the blank is taken from a blank with eight. No cell was tested for whether bonds still join the silica to the hafnia.", "check_against_measurements": "At this dose the method failed its check. With La, Al and Y, mean shifts from the blank were 0.165 V off, where predicting no shift gives 0.166, though the three came out in the measured order. From the stack with no layer, which wasn't the check's zero, they were 0.05 V off. The measured values were interpolated or scaled from other doses, and the other elements and quantities are unchecked at this one. No measured shift was compared for Ca. Measured with La alone, in other stacks: −55 mV for each 10¹⁴/cm² (Suarez-Segovia et al., IEEE Electron Device Letters), and −0.35 V from a cap of unknown dose (Sato et al., VLSI Symposium 2008).", "limits": "There is no silicon channel, gate metal or fixed charge, and the layer was put at the interface by hand. The potentials have no explicit long-range electrostatics. PET-MAD's energies favour large dipoles more than r²SCAN's do, so it probably exaggerates differences between layers. The slab's free faces can set its gap. The melt's height is fixed by an assumed volume for each oxide, which the added thickness mostly repeats.", "note": "This is one small glass. Its step scatters from glass to glass by 0.6 to 1.2 V, depending on the layer, so only the mean of many is a prediction. A state's shares are as the DFT code divides it among the atoms, and another division would give other shares.", "zero_of_the_shifts": "The blank only adds HfO₂ to HfO₂, which should shift nothing, yet its vacuum step lies 0.21 ± 0.05 V from that of the stack with no layer, for an unknown cause. So the zero of these shifts is unsure by about that much, and those from the blank were mostly more negative than the measured ones.", "threshold_shift_of_all_cells_V": {"mean": -0.35, "standard_error": 0.078, "cells": 127, "mean_from_the_stack_with_no_layer": -0.136}, "r2SCAN": {"vacuum_step_hafnia_less_silica_eV": -2.493, "slab_gap_eV": 3.21, "highest_filled_state_shares": {"Si": 0.03, "O": 0.94, "Hf": 0.0, "La": 0.02, "Ca": 0.01}, "lowest_empty_state_shares": {"Si": 0.0, "O": 0.39, "Hf": 0.61, "La": 0.0, "Ca": 0.0}, "threshold_shift_V": 0.085, "largest_force_left_eV_per_angstrom": 0.064, "dopants": {"Ca": {"effective_coordination_number": 3.89, "oxygen_bond_angstrom": 2.325, "share_of_its_oxygens_on_Si": 1.0, "share_of_its_oxygens_on_Hf": 0.22}, "La": {"effective_coordination_number": 4.21, "oxygen_bond_angstrom": 2.319, "share_of_its_oxygens_on_Si": 1.0, "share_of_its_oxygens_on_Hf": 0.0}}, "Si_O_Si_bridges": 39, "oxygens_on_one_Si": 18, "O_O_bonds": 0}, "structure_from_the_learned_potentials": {"cell_angstrom": [10.5, 10.5, 28.0], "elements": "Si O O O O O Si O O O O O Si Si O Si O O O Si O O O Si O Si Si Si O O Si Si O Si Si Si O O O Si Si O Si O O Si O O O O O Si O Si O O O O Si O Si O Si O O O O O O O O O O O O O O O Hf Hf O O O O O Hf Hf Hf Hf O O O O O O O Hf O Hf Hf O Hf O Hf Hf O O O O O Hf O O O O O O Hf O O O Hf O O Hf Hf O Hf O O Hf O Hf Hf O Hf O O O O O O Hf Hf O La Ca O O Ca O La O", "tags": "110111110011111110000100100001110110001000001000001010101010001011100111111222121221212111212211212222212221112112122112121111122212212211122211111111111", "positions_angstrom": [[0.535, 1.293, 11.604], [10.057, 2.011, 12.773], [5.498, 1.942, 7.831], [5.122, 6.865, 14.418], [4.993, 6.134, 10.688], [7.733, 7.295, 11.601], [2.46, 6.84, 9.416], [6.252, 6.999, 16.872], [8.62, 5.064, 6.732], [3.021, 6.167, 8.038], [4.579, 1.365, 12.367], [10.369, 1.99, 10.214], [4.972, 7.797, 10.541], [9.167, 1.084, 13.894], [5.06, 8.593, 11.886], [0.438, 9.491, 15.244], [8.263, 4.55, 11.705], [2.45, 4.68, 5.829], [6.457, 4.384, 8.06], [3.416, 8.642, 6.293], [3.221, 0.674, 7.471], [8.217, 5.842, 9.302], [1.993, 8.897, 7.088], [6.089, 3.212, 7.009], [2.494, 1.623, 15.481], [8.752, 9.887, 7.354], [2.376, 6.126, 6.523], [6.188, 8.374, 7.843], [5.011, 3.895, 6.006], [3.746, 1.487, 9.898], [3.753, 5.269, 11.298], [3.608, 2.126, 11.403], [9.232, 0.253, 6.054], [8.418, 5.993, 10.948], [3.202, 0.176, 15.473], [0.744, 7.982, 7.615], [3.233, 3.182, 7.824], [9.786, 8.64, 7.526], [1.02, 7.541, 9.147], [7.53, 5.58, 7.848], [8.826, 3.444, 6.633], [0.48, 1.343, 7.672], [0.002, 1.269, 6.112], [3.533, 9.895, 5.262], [2.351, 5.598, 10.468], [3.462, 3.5, 6.225], [7.404, 2.807, 6.161], [4.726, 8.61, 7.226], [8.807, 0.345, 8.673], [3.287, 2.171, 5.318], [5.144, 4.263, 14.009], [3.953, 1.818, 8.373], [7.517, 5.751, 15.158], [2.821, 0.724, 5.865], [3.362, 5.782, 12.765], [9.991, 2.781, 5.705], [8.742, 0.154, 17.088], [9.069, 2.975, 8.175], [4.194, 5.505, 14.139], [6.768, 6.92, 7.425], [9.789, 1.638, 8.732], [0.836, 6.633, 6.685], [6.495, 7.03, 15.215], [7.237, 9.408, 7.18], [3.465, 7.989, 9.896], [0.55, 10.233, 11.566], [1.956, 2.121, 11.738], [3.229, 7.18, 5.612], [1.272, 0.677, 5.351], [10.036, 6.29, 11.198], [0.354, 9.384, 16.897], [6.042, 8.396, 9.447], [1.232, 6.827, 17.579], [9.265, 5.374, 18.969], [8.902, 1.862, 19.016], [10.062, 5.398, 22.689], [2.005, 5.403, 22.728], [7.573, 3.655, 20.92], [2.512, 2.246, 17.367], [0.857, 0.148, 22.309], [2.119, 9.44, 15.287], [10.1, 3.647, 20.731], [2.006, 8.897, 22.728], [3.996, 3.696, 11.202], [4.807, 5.409, 22.67], [10.134, 0.029, 18.593], [3.438, 8.902, 21.193], [10.18, 3.456, 18.602], [2.723, 5.466, 17.131], [3.708, 8.908, 19.104], [4.808, 1.909, 22.671], [0.97, 8.948, 19.138], [10.099, 7.149, 20.732], [4.848, 7.154, 20.711], [0.863, 1.633, 18.368], [6.244, 1.896, 18.737], [8.69, 5.405, 21.216], [3.698, 7.309, 17.155], [8.69, 1.905, 21.215], [0.858, 7.15, 22.31], [7.575, 7.157, 20.92], [6.098, 0.157, 22.303], [4.807, 8.906, 22.667], [2.277, 8.693, 17.617], [0.859, 3.649, 22.31], [2.319, 0.149, 20.91], [4.847, 3.652, 20.715], [3.362, 0.069, 17.194], [8.394, 10.46, 13.04], [3.761, 5.451, 19.022], [6.1, 3.656, 22.303], [6.512, 3.67, 16.935], [6.19, 8.919, 18.643], [7.247, 5.407, 22.733], [3.706, 1.901, 19.025], [2.322, 3.652, 20.913], [10.062, 8.905, 22.687], [7.524, 9.013, 17.096], [6.384, 5.431, 18.804], [2.009, 1.898, 22.728], [8.124, 1.956, 14.831], [6.1, 7.157, 22.3], [8.745, 7.23, 17.183], [7.127, 8.527, 15.108], [5.097, 7.149, 18.617], [7.756, 5.338, 17.22], [8.989, 3.618, 17.041], [3.439, 1.902, 21.196], [7.25, 1.908, 22.738], [7.572, 0.158, 20.921], [5.245, 3.687, 18.6], [7.247, 8.908, 22.734], [3.438, 5.404, 21.195], [5.054, 0.192, 18.549], [2.319, 7.152, 20.908], [8.69, 8.908, 21.214], [8.84, 8.936, 19.069], [4.544, 10.334, 14.802], [1.343, 3.987, 17.585], [4.846, 0.155, 20.714], [10.067, 1.899, 22.684], [10.098, 0.145, 20.729], [10.106, 7.318, 18.635], [7.589, 1.896, 17.062], [10.364, 8.301, 14.403], [5.954, 10.144, 13.115], [0.074, 4.211, 11.436], [6.266, 0.251, 16.878], [2.997, 5.457, 15.238], [7.212, 3.971, 13.659], [10.376, 0.44, 14.805], [9.699, 8.435, 12.204], [3.876, 3.705, 17.134]]}, "structure_after_r2SCAN": {"cell_angstrom": [10.5, 10.5, 28.0], "elements": "Si O O O O O Si O O O O O Si Si O Si O O O Si O O O Si O Si Si Si O O Si Si O Si Si Si O O O Si Si O Si O O Si O O O O O Si O Si O O O O Si O Si O Si O O O O O O O O O O O O O O O Hf Hf O O O O O Hf Hf Hf Hf O O O O O O O Hf O Hf Hf O Hf O Hf Hf O O O O O Hf O O O O O O Hf O O O Hf O O Hf Hf O Hf O O Hf O Hf Hf O Hf O O O O O O Hf Hf O La Ca O O Ca O La O", "tags": "110111110011111110000100100001110110001000001000001010101010001011100111111222121221212111212211212222212221112112122112121111122212212211122211111111111", "positions_angstrom": [[0.621, 1.333, 11.574], [10.188, 2.03, 12.786], [5.498, 1.942, 7.831], [5.44, 6.778, 14.373], [5.094, 6.127, 10.596], [7.911, 7.308, 11.616], [2.494, 6.841, 9.421], [6.534, 6.913, 16.84], [8.62, 5.064, 6.732], [3.021, 6.167, 8.038], [4.602, 1.339, 12.359], [10.387, 1.991, 10.21], [5.015, 7.787, 10.526], [9.388, 1.067, 13.912], [5.133, 8.524, 11.908], [0.732, 9.477, 15.214], [8.46, 4.568, 11.691], [2.45, 4.68, 5.829], [6.457, 4.384, 8.06], [3.416, 8.642, 6.293], [3.221, 0.674, 7.471], [8.246, 5.848, 9.292], [1.993, 8.897, 7.088], [6.089, 3.212, 7.009], [2.83, 1.639, 15.448], [8.752, 9.887, 7.354], [2.376, 6.126, 6.523], [6.188, 8.374, 7.843], [5.011, 3.895, 6.006], [3.767, 1.443, 9.891], [3.894, 5.241, 11.244], [3.671, 2.125, 11.37], [9.232, 0.253, 6.054], [8.558, 6.004, 10.912], [3.526, 0.187, 15.44], [0.744, 7.982, 7.615], [3.233, 3.182, 7.824], [9.786, 8.64, 7.526], [1.059, 7.549, 9.148], [7.53, 5.58, 7.848], [8.826, 3.444, 6.633], [0.48, 1.343, 7.672], [0.002, 1.269, 6.112], [3.533, 9.895, 5.262], [2.446, 5.593, 10.489], [3.462, 3.5, 6.225], [7.404, 2.807, 6.161], [4.726, 8.61, 7.226], [8.807, 0.345, 8.673], [3.287, 2.171, 5.318], [5.425, 4.18, 13.958], [3.953, 1.818, 8.373], [7.854, 5.729, 15.14], [2.821, 0.724, 5.865], [3.61, 5.722, 12.745], [9.991, 2.781, 5.705], [9.057, 0.164, 17.072], [9.069, 2.975, 8.175], [4.49, 5.436, 14.088], [6.768, 6.92, 7.425], [9.789, 1.638, 8.732], [0.836, 6.633, 6.685], [6.793, 6.981, 15.189], [7.237, 9.408, 7.18], [3.493, 7.984, 9.93], [0.682, 10.274, 11.564], [2.018, 2.21, 11.683], [3.229, 7.18, 5.612], [1.272, 0.677, 5.351], [10.184, 6.31, 11.108], [0.635, 9.345, 16.871], [6.064, 8.433, 9.448], [1.562, 6.836, 17.57], [9.605, 5.389, 18.947], [9.238, 1.874, 19.007], [10.406, 5.411, 22.668], [2.349, 5.416, 22.707], [7.917, 3.668, 20.899], [2.849, 2.261, 17.337], [1.201, 0.161, 22.288], [2.415, 9.471, 15.284], [10.443, 3.66, 20.711], [2.35, 8.91, 22.707], [4.13, 3.669, 11.117], [5.15, 5.422, 22.649], [10.462, 0.038, 18.562], [3.781, 8.915, 21.173], [10.513, 3.461, 18.568], [3.048, 5.476, 17.102], [4.035, 8.923, 19.08], [5.152, 1.922, 22.651], [1.305, 8.972, 19.107], [10.443, 7.162, 20.711], [5.192, 7.167, 20.69], [1.179, 1.638, 18.295], [6.561, 1.9, 18.738], [9.034, 5.418, 21.195], [4.019, 7.319, 17.132], [9.033, 1.918, 21.195], [1.201, 7.163, 22.29], [7.919, 7.17, 20.9], [6.442, 0.17, 22.283], [5.15, 8.92, 22.647], [2.604, 8.703, 17.584], [1.202, 3.662, 22.29], [2.663, 0.162, 20.889], [5.191, 3.666, 20.694], [3.698, 0.082, 17.16], [8.558, 10.465, 13.083], [4.09, 5.461, 19.004], [6.443, 3.669, 22.282], [6.848, 3.686, 16.947], [6.515, 8.908, 18.588], [7.59, 5.42, 22.712], [4.022, 1.906, 19.004], [2.665, 3.666, 20.892], [10.406, 8.919, 22.667], [7.836, 9.034, 17.041], [6.726, 5.444, 18.822], [2.352, 1.912, 22.707], [8.406, 1.958, 14.89], [6.443, 7.17, 22.279], [9.037, 7.25, 17.182], [7.403, 8.488, 15.106], [5.424, 7.15, 18.59], [8.084, 5.346, 17.216], [9.332, 3.63, 17.02], [3.782, 1.915, 21.175], [7.593, 1.922, 22.717], [7.915, 0.172, 20.901], [5.578, 3.701, 18.586], [7.59, 8.921, 22.713], [3.781, 5.417, 21.175], [5.379, 0.195, 18.525], [2.662, 7.165, 20.888], [9.033, 8.921, 21.194], [9.171, 8.958, 19.06], [4.874, 10.31, 14.796], [1.689, 3.999, 17.593], [5.19, 0.168, 20.694], [10.41, 1.912, 22.664], [10.441, 0.159, 20.708], [10.431, 7.34, 18.599], [7.911, 1.906, 17.05], [10.683, 8.276, 14.372], [6.101, 10.157, 12.959], [0.282, 4.264, 11.382], [6.582, 0.272, 16.868], [3.31, 5.422, 15.213], [7.517, 3.95, 13.645], [10.63, 0.413, 14.772], [9.891, 8.423, 12.198], [4.215, 3.716, 17.115]]}, "run_times": ["melt and quench of 2 cells with the learned potential PET-MAD, 64 runs (153 atoms): 2,078 to 5,791 s each on 4 vCPUs (AMD EPYC, Intel Xeon).", "r²SCAN relaxation, 127 runs (153 atoms): 92 to 796 s each on 16 vCPUs (AMD EPYC, Intel Xeon).", "HSE06 single point, 4 runs (153 atoms): 467 to 1,190 s each on 16 vCPUs (AMD EPYC, Intel Xeon)."]}